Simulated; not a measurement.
{"formula": "Pt2FeGe", "space_group": "Fmmm", "property": "magnetic ground state among collinear orders", "method": {"name": "r²SCAN", "program": "dft", "known_error": "On metals of V to Ni other than oxides and halides in our tests, it told rightly whether a magnet has a net moment or is an antiferromagnet in 82 of 96, made strong magnets' net moments 14% too large on average, and gave moments to 13 of 22 that have no magnetic order. Its competing phases and elements may have used any of our builds. Put on one zero, their energies agreed within 0.13 meV per atom in nine of ten, but about one magnetic run in fifty ended in another state."}, "notes": ["The moments are spins alone, and a site's is that within a sphere whose radius is about 0.4 of its atom's shortest bond.", "A label such as Pt2 counts that element's sites, in the structure's order.", "The values with spin–orbit coupling rest on a further run, with no atom moved and the spins started along c. All the others leave it out.", "r²SCAN puts the magnetic metals Cr, Fe and Co too low in energy beside many of their compounds, so one that has been made can seem unstable, most of all where that element is among its competing phases.", "Plain r²SCAN's moments in the antiferromagnetic metals that we tested were about right where the measured ones are large, but 1 to 2 μB too high where those are about 2 μB or less. Plain r²SCAN also gives moments, small or large, to many metals that have no magnetic order."], "caution": "Some of these results are doubtful; see the notes after them.", "structure": {"cell": {"a": 7.275, "b": 7.724, "c": 8.272}, "sites": [["Pt", "8f", 0.25, 0.25, 0.25], ["Pt", "8h", 0, 0.1956, 0], ["Fe", "8g", 0.3274, 0, 0], ["Ge", "8i", 0, 0, 0.2408]], "relaxed_in": "r²SCAN", "starting_structure": "a calculated one from the Alexandria database"}, "values": {"magnetic_order": "antiferromagnetic", "kind_of_order_is_decided_in_this_method": true, "net_moment_μB_per_formula_unit": 0.0, "site_moments_μB": {"Pt2": [0.03, -0.03], "Fe": [3.0, -3.0], "Ge": [0.04, -0.04]}, "with_spin_orbit": {"sizes_of_spin_moments_μB": {"Fe": 2.99}}, "without_it_on_the_same_k_points": {"sizes_of_spin_moments_μB": {"Fe": 3.0}}, "list_of_orders": [{"order": "the ground state's order (spins opposed in none of the Fe–Fe pairs at 2.45 Å, all at 4.01 Å and none at 4.35 Å)", "energy_meV_per_magnetic_atom": -53}, {"order": "spins opposed in none of the Fe–Fe pairs at 2.45 Å, half at 4.01 Å and half at 4.35 Å", "energy_meV_per_magnetic_atom": -14.5}, {"order": "spins opposed in none of the Fe–Fe pairs at 2.45 Å, none at 4.01 Å and all at 4.35 Å", "energy_meV_per_magnetic_atom": -2.7}, {"order": "parallel spins", "energy_meV_per_magnetic_atom": 0}, {"order": "spins opposed in all of the Fe–Fe pairs at 2.45 Å, none at 4.01 Å and all at 4.35 Å", "energy_meV_per_magnetic_atom": 195}]}, "ground_state": {"method": "r²SCAN", "program": "dft", "energy_above_hull_meV_per_atom": 121}, "notes_on_the_results": {"notes": ["By their coarse meshes of k-points, the list's energies can be several meV off.", "Spins are parallel out to 2.51 Å, and opposed in all of the Fe–Fe pairs at 4.02 Å and in none at 4.29 Å. The spins form alternating (010) layers, 3.9 Å apart.", "This is the lowest state found from 11 collinear starts. The list's distances and energies, per Fe, are from rougher runs with fewer k-points, on the structure relaxed from parallel spins. With the two compared states relaxed and with the full k-points, this state lies 65 meV per Fe below parallel spins. The list leaves out further states, from +12.7 up."]}}